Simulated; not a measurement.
{"material": "WB on CdS(0001)", "family": "metallic compounds on III–V and II–VI semiconductors", "design": {"semiconductor": "CdS", "face": "(0001)", "contact": "WB"}, "name": "WB on CdS(0001)", "semiconductor": "CdS", "semiconductor_face": "(0001)", "contact": "WB", "contact_structure": "relaxed from COD 9008954", "contact_space_group": "I4_1/amd", "spin": "none, so any magnetic order is left out", "terminating_element": null, "segregated_element": null, "method": "Periodic cells of alternating semiconductor and contact, each with two interfaces and its own orientation of the contact, which takes the strain. The learned potential PET-MAD chose each cell's endings and arrangement. Our DFT code then relaxed all but the semiconductor's middle in r²SCAN (PAW, 480 eV). A barrier joins r²SCAN's Fermi level to the bulk's HSE06 band edges through the electrostatic potential in that middle, with spin–orbit coupling in the valence edge. It is the named face's, and the interface energy is the mean of that face's and the opposite one's. The interface energy is against the bulk semiconductor and the strained contact, whose strain energy is the learned potential's, at the chemical potentials given, which are in the middle of any range that is left free, and against the pure element for any added atoms. That with no reservoir has each cell at the potentials that favour it least, of those that the two crystals allow. A relaxation has settled once its forces are under 0.12 eV/Å and the next step promises under 0.03 eV, or once they are under 0.35 eV/Å and two steps have gained under 0.03 eV.", "check_against_measurements": {"summary": "This method failed its comparison with measurements on such contacts. Against 47 published barriers of cleanly laid contacts on III–V crystals, nearly all pure metals and two on an antimony-covered face, it was 0.30 eV off (root mean square), and 0.19 eV too low on average. The difference between two contacts on one crystal was 0.22 eV off, which is worse than the 0.17 eV of predicting none, though the difference between two semiconductors under one metal did beat that. These compounds, the ordered alloys and interface energies are unchecked. So these values are this method's, and aren't known to be a real contact's.", "properties": {}}, "notes": ["on this polar face the barrier is rough, as the potential's slope in the semiconductor's middle is followed in a straight line to the face", "every interface is clean and at 0 K; the search lets the outer 3 to 4 Å of each crystal mix, which for a reactive metal can take up most or all of the contact, as that may be only 11 Å thick", "the search is short and can miss the lowest arrangement, and the barriers have no image lowering or band bending", "the k-mesh is shifted to leave out the zone's centre, so states at a band's very edge aren't sampled; a negative barrier means that the Fermi level lies in the band, and its size is rough", "VASP supplied the band edges' small steps from the k-mesh to the true extrema, and the spin–orbit shift", "the search could add or remove outer atoms, so the element that meets the contact needn't be the one that usually ends this face", "the comparison with measurements above has no II–VI crystal; in a separate one, electron barriers on ZnS, ZnTe and CdTe were nearly 0.4 eV too low"], "caution": "Some of these results are doubtful; see the notes after them.", "electron_barrier_eV": 0.38, "hole_barrier_eV": 1.78, "hse06_band_gap_eV": 2.16, "interface_energy_J_per_m2": 1.62, "interface_energy_with_no_reservoir_J_per_m2": 2.31, "values_are": "means over the cells", "cells_without_a_result": 0, "barrier_standard_error_eV": 0.1, "barrier_standard_error_is": "from the 0.14 eV by which such a contact's cells usually scatter", "chemical_potentials_against_the_elements_eV": {"Cd": -0.81, "S": -0.81, "W": -0.38, "B": -0.38}, "cells": [{"contact_face": "(001)", "contact_strains_percent": [3.9, -5.8], "area_angstrom2": 105.4, "formula": "B65Cd48S58W65", "electron_barrier_eV": 0.31, "hole_barrier_eV": 1.85, "interface_energy_J_per_m2": 1.6, "rough_electron_barrier_at_the_opposite_face_eV": 0.63, "depth_of_the_deepest_atom_whose_bonding_differs_from_the_bulks_angstrom": 4.3, "k_mesh": [4, 2, 1], "largest_force_eV_per_angstrom": 0.097, "relaxation_settled": true, "thickest_mixed_layer_angstrom": 0.0, "contact_atoms": 130, "contact_atoms_over_3.6_angstrom_from_the_semiconductors": 80, "structure_from_the_learned_potential": {"lattice_angstrom": [[0.0, 7.223, 0.0], [-14.596, -3.612, 0.0], [-1.139, 1.022, 38.192]], "species": ["W", "W", "W", "W", "W", "W", "W", "W", "W", "W", "W", "B", "B", "B", "B", "B", "B", "B", "B", "B", "B", "B", "B", "B", "B", "B", "B", "B", "B", "B", "B", "B", "W", "W", "W", "W", "W", "W", "W", "W", "W", "W", "S", "Cd", "S", "S", "S", "S", "S", "S", "Cd", "Cd", "Cd", "Cd", "Cd", "S", "S", "S", "S", "S", "S", "S", "Cd", "Cd", "Cd", "Cd", "Cd", "Cd", "Cd", "S", "S", "S", "S", "S", "S", "S", "Cd", "Cd", "Cd", "Cd", "Cd", "Cd", "Cd", "S", "S", "S", "S", "S", "S", "S", "Cd", "Cd", "Cd", "Cd", "Cd", "Cd", "Cd", "S", "S", "S", "S", "S", "S", "S", "Cd", "Cd", "Cd", "Cd", "Cd", "Cd", "Cd", "S", "S", "S", "S", "S", "S", "S", "Cd", "Cd", "Cd", "Cd", "Cd", "Cd", "Cd", "S", "S", "S", "S", "S", "S", "S", "Cd", "Cd", "Cd", "Cd", "Cd", "Cd", "Cd", "S", "S", "S", "S", "S", "S", "S", "S", "S", "W", "W", "W", "W", "W", "W", "W", "W", "W", "W", "W", "B", "B", "B", "B", "B", "B", "B", "B", "B", "B", "B", "B", "B", "B", "B", "B", "B", "B", "B", "B", "B", "B", "W", "W", "W", "W", "W", "W", "W", "W", "W", "W", "W", "W", "W", "W", "W", "W", "W", "W", "W", "W", "W", "W", "B", "B", "B", "B", "B", "B", "B", "B", "B", "B", "B", "B", "B", "B", "B", "B", "B", "B", "B", "B", "B", "B", "W", "W", "W", "W", "W", "W", "W", "W", "W", "W", "W"], "cartesian_positions_angstrom": [[-0.553, 6.112, -16.554], [-1.916, 1.917, -16.535], [-12.505, 3.835, -16.508], [-9.845, -2.075, -16.479], [-8.533, 2.232, -16.456], [-3.232, 4.842, -16.479], [-7.174, -0.785, -16.448], [-11.204, 0.889, -16.416], [-5.885, 3.56, -16.427], [-4.538, 0.557, -16.43], [-13.82, -0.372, -16.407], [-14.496, -2.532, -15.855], [-2.556, -0.259, -15.823], [-6.543, 1.374, -15.75], [-3.874, 2.712, -15.755], [-9.198, 0.046, -15.731], [-1.232, 4.029, -15.752], [-5.23, 5.645, -15.728], [-7.843, 4.356, -15.7], [-10.522, 3.038, -15.694], [-11.846, -1.236, -15.664], [-13.17, 1.72, -15.633], [-1.23, 0.454, -14.939], [-13.166, -1.901, -14.776], [-7.882, 0.676, -14.73], [-5.182, 2.034, -14.735], [-11.856, 2.377, -14.718], [-14.507, 1.101, -14.732], [-10.558, -0.586, -14.704], [-2.512, 3.395, -14.725], [-3.908, -0.919, -14.698], [-9.165, 3.645, -14.675], [-1.852, 5.575, -14.083], [-13.91, 3.307, -14.064], [-8.576, -1.452, -14.042], [-4.521, 4.131, -14.042], [-0.538, 2.546, -14.042], [-7.166, 2.782, -14.025], [-9.86, 1.513, -13.994], [-5.904, -0.072, -14.001], [-3.117, 1.274, -13.986], [-11.175, -2.757, -13.941], [-6.519, 4.969, -12.789], [-12.019, 0.585, -12.479], [-1.396, 0.131, -12.434], [-3.767, 2.806, -12.125], [-12.6, 3.534, -12.093], [-6.658, 1.398, -12.097], [-9.839, -2.036, -12.028], [-14.293, -0.338, -11.946], [-8.88, 0.28, -11.43], [-4.383, 0.32, -11.42], [-1.98, 4.534, -11.356], [-10.07, 2.749, -11.313], [-13.433, -2.11, -10.378], [-6.311, 3.632, -9.059], [-4.247, 0.088, -8.97], [-8.393, -0.03, -8.952], [-2.137, 3.808, -8.925], [-10.437, 3.456, -8.888], [-12.455, -0.103, -8.964], [-14.581, -3.507, -8.659], [-6.308, -1.302, -8.098], [-4.302, 2.561, -8.083], [-10.396, -1.304, -8.052], [-12.536, 2.309, -8.034], [-8.217, 2.39, -8.041], [-2.176, 6.183, -8.03], [-0.102, 2.675, -7.941], [-14.596, -1.204, -5.5], [-10.426, -1.204, -5.5], [-12.511, 2.408, -5.5], [-6.256, -1.204, -5.5], [-8.341, 2.408, -5.5], [-2.085, 6.019, -5.5], [-4.17, 2.408, -5.5], [-12.511, 0.0, -4.666], [-8.341, 0.0, -4.666], [-10.426, 3.612, -4.666], [-4.17, 0.0, -4.666], [-6.256, 3.612, -4.666], [0.0, 0.0, -4.666], [-2.085, 3.612, -4.666], [-12.511, 0.0, -2.112], [-8.341, 0.0, -2.112], [-10.426, 3.612, -2.112], [-4.17, 0.0, -2.112], [-6.256, 3.612, -2.112], [0.0, 0.0, -2.112], [-2.085, 3.612, -2.112], [-14.596, -1.204, -1.277], [-10.426, -1.204, -1.277], [-12.511, 2.408, -1.277], [-6.256, -1.204, -1.277], [-8.341, 2.408, -1.277], [-2.085, 6.019, -1.277], [-4.17, 2.408, -1.277], [-14.596, -1.204, 1.277], [-10.426, -1.204, 1.277], [-12.511, 2.408, 1.277], [-6.256, -1.204, 1.277], [-8.341, 2.408, 1.277], [-2.085, 6.019, 1.277], [-4.17, 2.408, 1.277], [-12.511, 0.0, 2.112], [-8.341, 0.0, 2.112], [-10.426, 3.612, 2.112], [-4.17, 0.0, 2.112], [-6.256, 3.612, 2.112], [0.0, 0.0, 2.112], [-2.085, 3.612, 2.112], [-12.511, 0.0, 4.666], [-8.341, 0.0, 4.666], [-10.426, 3.612, 4.666], [-4.17, 0.0, 4.666], [-6.256, 3.612, 4.666], [0.0, 0.0, 4.666], [-2.085, 3.612, 4.666], [-14.596, -1.204, 5.5], [-10.426, -1.204, 5.5], [-12.511, 2.408, 5.5], [-6.256, -1.204, 5.5], [-8.341, 2.408, 5.5], [-2.085, 6.019, 5.5], [-4.17, 2.408, 5.5], [-10.399, -1.135, 8.008], [-12.501, 2.475, 8.013], [-4.158, 2.305, 8.028], [-8.409, 2.375, 8.065], [-6.307, -1.272, 8.071], [-2.014, 5.934, 8.141], [-14.6, -1.136, 8.14], [-6.248, 3.518, 8.7], [-10.438, 3.678, 8.806], [-4.138, -0.132, 8.815], [-12.483, 0.075, 8.798], [-14.597, -3.541, 8.916], [-8.334, -0.005, 8.924], [-2.177, 3.487, 9.174], [-2.153, 1.409, 11.201], [-10.288, 4.692, 11.219], [-13.177, 3.374, 11.231], [-3.614, 4.525, 11.223], [-6.43, 3.05, 11.239], [-5.063, 0.161, 11.241], [-11.711, 0.414, 11.283], [-8.358, 0.226, 11.616], [-0.386, 4.217, 11.646], [-5.009, 3.736, 13.028], [-11.681, 4.05, 13.04], [-3.681, 0.796, 13.035], [-9.046, -1.803, 13.118], [-7.647, 2.339, 13.13], [-6.378, -0.454, 13.131], [-10.312, 0.998, 13.144], [-1.07, 2.168, 13.153], [-14.282, 2.656, 13.162], [-13.021, -0.136, 13.173], [-2.335, 4.966, 13.166], [-9.671, 3.192, 13.779], [-7.029, 4.574, 13.775], [-1.694, -0.069, 13.805], [-13.659, -2.324, 13.819], [-4.359, 5.872, 13.811], [-11.005, -1.058, 13.89], [-12.316, 1.923, 13.896], [-5.673, 1.604, 13.894], [-3.046, 2.904, 13.895], [-8.341, 0.277, 14.084], [-0.381, 4.214, 14.119], [-8.349, 3.884, 14.781], [-5.692, 5.208, 14.79], [-0.377, 0.604, 14.816], [-3.034, 6.525, 14.81], [-10.997, 2.58, 14.835], [-12.318, -1.708, 14.855], [-4.361, 2.254, 14.891], [-9.665, -0.398, 14.973], [-7.01, 0.945, 14.98], [-13.651, 1.27, 15.006], [-1.716, 3.554, 15.004], [-10.316, 4.682, 15.619], [-6.373, 3.105, 15.61], [-11.652, 0.439, 15.631], [-5.018, 0.081, 15.617], [-2.352, 1.397, 15.626], [-3.71, 4.424, 15.622], [-12.995, 3.413, 15.637], [-7.656, -1.268, 15.667], [-9.031, 1.815, 15.674], [-14.284, -0.94, 15.695], [-1.069, 5.762, 15.693], [-10.997, 2.582, 17.456], [-9.668, -0.386, 17.457], [-8.34, 3.887, 17.457], [-13.639, 1.264, 17.457], [-12.306, -1.705, 17.456], [-1.708, 3.561, 17.443], [-0.375, 0.607, 17.457], [-4.37, 2.25, 17.416], [-3.041, 6.522, 17.444], [-7.018, 0.939, 17.442], [-5.686, 5.195, 17.442], [-12.981, 3.398, 18.16], [-11.652, 0.441, 18.17], [-10.325, 4.702, 18.163], [-1.042, 5.692, 18.154], [-14.302, -0.866, 18.161], [-3.702, 4.377, 18.14], [-2.377, 1.431, 18.137], [-6.355, 3.067, 18.149], [-5.031, 0.117, 18.138], [-9.006, 1.751, 18.172], [-7.677, -1.199, 18.161], [-12.316, 1.912, 19.22], [-10.99, -1.039, 19.212], [-9.662, 3.228, 19.216], [-0.371, 4.221, 19.205], [-13.64, -2.349, 19.207], [-3.045, 2.904, 19.173], [-1.708, -0.044, 19.194], [-5.693, 1.596, 19.19], [-4.361, 5.855, 19.198], [-8.34, 0.282, 19.21], [-7.016, 4.553, 19.21], [-11.65, 4.038, 19.921], [-10.329, 1.1, 19.933], [-9.001, -1.861, 19.926], [-14.304, 2.727, 19.912], [-12.978, -0.21, 19.927], [-2.365, 5.024, 19.897], [-1.045, 2.103, 19.893], [-5.033, 3.726, 19.896], [-3.706, 0.776, 19.886], [-7.674, 2.414, 19.923], [-6.347, -0.54, 19.906]]}, "structure_relaxed_in_r2scan": {"lattice_angstrom": [[0.0, 7.223, 0.0], [-14.596, -3.612, 0.0], [-1.136, 1.02, 38.156]], "species": ["W", "W", "W", "W", "W", "W", "W", "W", "W", "W", "W", "B", "B", "B", "B", "B", "B", "B", "B", "B", "B", "B", "B", "B", "B", "B", "B", "B", "B", "B", "B", "B", "W", "W", "W", "W", "W", "W", "W", "W", "W", "W", "S", "Cd", "S", "S", "S", "S", "S", "S", "Cd", "Cd", "Cd", "Cd", "Cd", "S", "S", "S", "S", "S", "S", "S", "Cd", "Cd", "Cd", "Cd", "Cd", "Cd", "Cd", "S", "S", "S", "S", "S", "S", "S", "Cd", "Cd", "Cd", "Cd", "Cd", "Cd", "Cd", "S", "S", "S", "S", "S", "S", "S", "Cd", "Cd", "Cd", "Cd", "Cd", "Cd", "Cd", "S", "S", "S", "S", "S", "S", "S", "Cd", "Cd", "Cd", "Cd", "Cd", "Cd", "Cd", "S", "S", "S", "S", "S", "S", "S", "Cd", "Cd", "Cd", "Cd", "Cd", "Cd", "Cd", "S", "S", "S", "S", "S", "S", "S", "Cd", "Cd", "Cd", "Cd", "Cd", "Cd", "Cd", "S", "S", "S", "S", "S", "S", "S", "S", "S", "W", "W", "W", "W", "W", "W", "W", "W", "W", "W", "W", "B", "B", "B", "B", "B", "B", "B", "B", "B", "B", "B", "B", "B", "B", "B", "B", "B", "B", "B", "B", "B", "B", "W", "W", "W", "W", "W", "W", "W", "W", "W", "W", "W", "W", "W", "W", "W", "W", "W", "W", "W", "W", "W", "W", "B", "B", "B", "B", "B", "B", "B", "B", "B", "B", "B", "B", "B", "B", "B", "B", "B", "B", "B", "B", "B", "B", "W", "W", "W", "W", "W", "W", "W", "W", "W", "W", "W"], "cartesian_positions_angstrom": [[-0.576, 6.132, -16.555], [-1.918, 1.919, -16.553], [-12.512, 3.87, -16.524], [-9.831, -2.064, -16.476], [-8.516, 2.221, -16.484], [-3.234, 4.841, -16.488], [-7.166, -0.792, -16.479], [-11.214, 0.868, -16.453], [-5.898, 3.595, -16.445], [-4.55, 0.576, -16.442], [-13.809, -0.339, -16.43], [-14.507, -2.497, -15.852], [-2.577, -0.255, -15.797], [-6.543, 1.381, -15.732], [-3.88, 2.722, -15.742], [-9.202, 0.056, -15.75], [-1.224, 4.041, -15.765], [-5.249, 5.64, -15.714], [-7.822, 4.376, -15.69], [-10.522, 3.029, -15.739], [-11.852, -1.21, -15.656], [-13.166, 1.727, -15.658], [-1.237, 0.48, -14.94], [-13.17, -1.897, -14.79], [-7.879, 0.667, -14.738], [-5.197, 2.059, -14.734], [-11.857, 2.384, -14.771], [-14.504, 1.128, -14.743], [-10.592, -0.576, -14.693], [-2.502, 3.394, -14.729], [-3.912, -0.902, -14.708], [-9.176, 3.644, -14.726], [-1.866, 5.558, -14.094], [-13.91, 3.309, -14.105], [-8.581, -1.41, -14.067], [-4.507, 4.142, -14.051], [-0.513, 2.602, -14.065], [-7.185, 2.801, -14.047], [-9.865, 1.515, -14.082], [-5.906, -0.068, -14.01], [-3.132, 1.285, -14.005], [-11.2, -2.794, -13.965], [-6.546, 4.954, -12.794], [-11.946, 0.503, -12.511], [-1.333, 0.132, -12.492], [-3.748, 2.769, -12.097], [-12.612, 3.372, -12.097], [-6.666, 1.393, -12.067], [-9.92, -1.973, -12.042], [-14.248, -0.342, -11.922], [-8.862, 0.304, -11.411], [-4.403, 0.287, -11.44], [-1.967, 4.471, -11.396], [-10.02, 2.783, -11.369], [-13.46, -2.193, -10.444], [-6.303, 3.628, -9.057], [-4.229, 0.065, -8.971], [-8.396, -0.031, -8.917], [-2.121, 3.782, -8.922], [-10.428, 3.457, -8.91], [-12.469, -0.135, -8.961], [-14.557, -3.528, -8.643], [-6.304, -1.302, -8.1], [-4.287, 2.542, -8.103], [-10.409, -1.32, -8.057], [-12.501, 2.276, -8.046], [-8.224, 2.394, -8.048], [-2.156, 6.16, -8.04], [-0.088, 2.636, -7.953], [-14.596, -1.204, -5.5], [-10.426, -1.204, -5.5], [-12.511, 2.408, -5.5], [-6.256, -1.204, -5.5], [-8.341, 2.408, -5.5], [-2.085, 6.019, -5.5], [-4.17, 2.408, -5.5], [-12.511, 0.0, -4.666], [-8.341, 0.0, -4.666], [-10.426, 3.612, -4.666], [-4.17, 0.0, -4.666], [-6.256, 3.612, -4.666], [0.0, 0.0, -4.666], [-2.085, 3.612, -4.666], [-12.511, 0.0, -2.112], [-8.341, 0.0, -2.112], [-10.426, 3.612, -2.112], [-4.17, 0.0, -2.112], [-6.256, 3.612, -2.112], [0.0, 0.0, -2.112], [-2.085, 3.612, -2.112], [-14.596, -1.204, -1.277], [-10.426, -1.204, -1.277], [-12.511, 2.408, -1.277], [-6.256, -1.204, -1.277], [-8.341, 2.408, -1.277], [-2.085, 6.019, -1.277], [-4.17, 2.408, -1.277], [-14.596, -1.204, 1.277], [-10.426, -1.204, 1.277], [-12.511, 2.408, 1.277], [-6.256, -1.204, 1.277], [-8.341, 2.408, 1.277], [-2.085, 6.019, 1.277], [-4.17, 2.408, 1.277], [-12.511, 0.0, 2.112], [-8.341, 0.0, 2.112], [-10.426, 3.612, 2.112], [-4.17, 0.0, 2.112], [-6.256, 3.612, 2.112], [0.0, 0.0, 2.112], [-2.085, 3.612, 2.112], [-12.511, 0.0, 4.666], [-8.341, 0.0, 4.666], [-10.426, 3.612, 4.666], [-4.17, 0.0, 4.666], [-6.256, 3.612, 4.666], [0.0, 0.0, 4.666], [-2.085, 3.612, 4.666], [-14.596, -1.204, 5.5], [-10.426, -1.204, 5.5], [-12.511, 2.408, 5.5], [-6.256, -1.204, 5.5], [-8.341, 2.408, 5.5], [-2.085, 6.019, 5.5], [-4.17, 2.408, 5.5], [-10.4, -1.15, 8.011], [-12.527, 2.49, 8.01], [-4.146, 2.296, 8.031], [-8.401, 2.365, 8.063], [-6.303, -1.262, 8.062], [-2.001, 5.912, 8.125], [-14.621, -1.125, 8.128], [-6.232, 3.522, 8.695], [-10.445, 3.653, 8.818], [-4.114, -0.149, 8.828], [-12.493, 0.077, 8.776], [-14.633, -3.521, 8.954], [-8.334, -0.012, 8.955], [-2.18, 3.472, 9.24], [-2.119, 1.378, 11.179], [-10.197, 4.651, 11.228], [-13.206, 3.411, 11.233], [-3.621, 4.595, 11.21], [-6.479, 3.085, 11.231], [-5.091, 0.114, 11.236], [-11.7, 0.412, 11.248], [-8.35, 0.245, 11.698], [-0.392, 4.208, 11.757], [-5.019, 3.738, 13.021], [-11.674, 4.052, 13.046], [-3.67, 0.798, 13.029], [-9.051, -1.828, 13.16], [-7.634, 2.38, 13.151], [-6.366, -0.445, 13.163], [-10.318, 0.988, 13.156], [-1.083, 2.126, 13.174], [-14.267, 2.697, 13.19], [-12.986, -0.124, 13.186], [-2.353, 4.971, 13.187], [-9.671, 3.192, 13.809], [-7.015, 4.588, 13.803], [-1.698, -0.083, 13.827], [-13.649, -2.305, 13.837], [-4.358, 5.869, 13.859], [-11.0, -1.06, 13.904], [-12.31, 1.938, 13.906], [-5.66, 1.622, 13.883], [-3.056, 2.891, 13.886], [-8.346, 0.285, 14.101], [-0.377, 4.218, 14.111], [-8.343, 3.888, 14.81], [-5.688, 5.206, 14.806], [-0.373, 0.607, 14.842], [-3.032, 6.526, 14.824], [-10.987, 2.583, 14.828], [-12.322, -1.705, 14.85], [-4.36, 2.257, 14.863], [-9.67, -0.39, 14.974], [-7.009, 0.951, 14.966], [-13.647, 1.271, 14.986], [-1.716, 3.558, 14.969], [-10.314, 4.683, 15.625], [-6.37, 3.098, 15.607], [-11.659, 0.446, 15.625], [-5.024, 0.109, 15.619], [-2.352, 1.413, 15.616], [-3.7, 4.401, 15.622], [-12.997, 3.41, 15.636], [-7.654, -1.256, 15.66], [-9.028, 1.817, 15.666], [-14.292, -0.924, 15.682], [-1.068, 5.752, 15.684], [-11.004, 2.577, 17.422], [-9.668, -0.386, 17.422], [-8.338, 3.897, 17.409], [-13.643, 1.274, 17.422], [-12.308, -1.681, 17.407], [-1.709, 3.566, 17.417], [-0.376, 0.603, 17.406], [-4.368, 2.249, 17.382], [-3.039, 6.518, 17.405], [-7.015, 0.934, 17.414], [-5.688, 5.22, 17.412], [-12.981, 3.408, 18.126], [-11.654, 0.446, 18.137], [-10.326, 4.71, 18.131], [-1.038, 5.697, 18.135], [-14.307, -0.864, 18.126], [-3.703, 4.382, 18.11], [-2.376, 1.434, 18.099], [-6.353, 3.065, 18.119], [-5.031, 0.128, 18.115], [-9.006, 1.755, 18.147], [-7.676, -1.192, 18.146], [-12.323, 1.918, 19.2], [-10.989, -1.032, 19.192], [-9.666, 3.228, 19.184], [-0.367, 4.228, 19.196], [-13.638, -2.338, 19.173], [-3.046, 2.907, 19.153], [-1.714, -0.035, 19.162], [-5.696, 1.6, 19.173], [-4.357, 5.859, 19.177], [-8.34, 0.287, 19.189], [-7.02, 4.562, 19.186], [-11.652, 4.056, 19.894], [-10.338, 1.106, 19.916], [-9.011, -1.855, 19.91], [-14.312, 2.767, 19.894], [-12.98, -0.225, 19.898], [-2.367, 5.03, 19.878], [-1.047, 2.089, 19.86], [-5.033, 3.726, 19.882], [-3.706, 0.784, 19.874], [-7.679, 2.427, 19.903], [-6.34, -0.538, 19.897]]}}, {"contact_face": "(001)", "contact_strains_percent": [-2.1, -5.8], "area_angstrom2": 90.4, "formula": "B60Cd41S51W59", "electron_barrier_eV": 0.45, "hole_barrier_eV": 1.71, "interface_energy_J_per_m2": 1.64, "rough_electron_barrier_at_the_opposite_face_eV": 0.55, "k_mesh": [4, 4, 1], "largest_force_eV_per_angstrom": 0.119, "relaxation_settled": true, "thickest_mixed_layer_angstrom": 0.0, "contact_atoms": 119, "contact_atoms_over_3.6_angstrom_from_the_semiconductors": 79, "structure_from_the_learned_potential": {"lattice_angstrom": [[-8.341, 0.0, 0.0], [2.085, -10.835, 0.0], [-2.598, 5.029, 38.498]], "species": ["W", "W", "W", "W", "W", "W", "W", "W", "W", "W", "B", "B", "B", "B", "B", "B", "B", "B", "B", "B", "B", "B", "B", "B", "B", "B", "B", "B", "B", "B", "W", "W", "W", "W", "W", "W", "W", "W", "W", "W", "S", "S", "S", "S", "S", "S", "S", "Cd", "Cd", "Cd", "Cd", "Cd", "S", "S", "S", "S", "S", "S", "Cd", "Cd", "Cd", "Cd", "Cd", "Cd", "S", "S", "S", "S", "S", "S", "Cd", "Cd", "Cd", "Cd", "Cd", "Cd", "S", "S", "S", "S", "S", "S", "Cd", "Cd", "Cd", "Cd", "Cd", "Cd", "S", "S", "S", "S", "S", "S", "Cd", "Cd", "Cd", "Cd", "Cd", "Cd", "S", "S", "S", "S", "S", "S", "Cd", "Cd", "Cd", "Cd", "Cd", "Cd", "S", "S", "S", "S", "S", "S", "Cd", "Cd", "Cd", "Cd", "Cd", "Cd", "S", "S", "S", "S", "S", "S", "S", "S", "W", "W", "W", "W", "W", "W", "W", "W", "W", "B", "B", "B", "B", "B", "B", "B", "B", "B", "B", "B", "B", "B", "B", "B", "B", "B", "B", "B", "B", "W", "W", "W", "W", "W", "W", "W", "W", "W", "W", "W", "W", "W", "W", "W", "W", "W", "W", "W", "W", "B", "B", "B", "B", "B", "B", "B", "B", "B", "B", "B", "B", "B", "B", "B", "B", "B", "B", "B", "B", "W", "W", "W", "W", "W", "W", "W", "W", "W", "W"], "cartesian_positions_angstrom": [[-0.415, -0.791, -16.616], [-6.67, -2.951, -16.613], [-6.673, -7.286, -16.607], [-4.588, -0.781, -16.595], [-2.502, -2.963, -16.594], [-0.427, -5.128, -16.587], [-0.425, -9.456, -16.585], [-4.578, -9.441, -16.582], [-4.573, -5.118, -16.58], [-2.501, -7.286, -16.57], [-6.671, -5.124, -15.832], [1.668, -9.448, -15.828], [-0.42, -2.958, -15.817], [-6.668, -0.781, -15.814], [-2.512, -0.792, -15.81], [-4.575, -2.951, -15.804], [-0.425, -7.291, -15.789], [-4.577, -7.28, -15.788], [-2.502, -9.451, -15.745], [-2.5, -5.124, -15.736], [0.643, -4.02, -14.82], [-5.643, -10.549, -14.819], [-1.458, -1.857, -14.819], [-5.627, -1.89, -14.815], [-5.635, -6.235, -14.804], [0.634, -8.345, -14.805], [-1.488, -10.541, -14.767], [-3.522, -8.372, -14.755], [-1.479, -6.206, -14.756], [-3.512, -4.042, -14.753], [-7.711, -1.872, -14.092], [0.598, -10.508, -14.082], [-5.595, -4.088, -14.078], [0.608, -6.165, -14.06], [-5.612, -8.399, -14.048], [-3.542, -1.873, -13.976], [-3.59, -10.568, -13.95], [-1.406, -4.008, -13.941], [-1.422, -8.361, -13.932], [-3.575, -6.23, -13.923], [-4.813, -1.028, -12.131], [-2.28, -2.684, -12.13], [-4.844, -9.494, -12.098], [-0.181, -5.01, -12.089], [-2.465, -7.291, -12.083], [-0.179, -9.493, -12.074], [-4.884, -5.215, -12.07], [-6.711, -2.995, -11.536], [-0.236, -0.777, -11.528], [1.341, -7.306, -11.464], [-2.605, -4.94, -10.824], [-2.534, -9.616, -10.823], [0.234, -7.199, -9.064], [-6.283, -3.51, -9.052], [-0.101, -0.083, -9.046], [-4.107, -7.207, -8.953], [-2.12, -3.748, -8.666], [-2.145, -10.681, -8.611], [-2.142, -1.238, -8.065], [0.109, -4.836, -8.057], [-6.123, -8.485, -8.054], [-6.349, -1.169, -8.036], [-4.353, -4.877, -7.998], [-1.956, -8.157, -7.987], [-6.256, -8.427, -5.5], [0.0, -4.816, -5.5], [-2.085, -8.427, -5.5], [-4.17, -4.816, -5.5], [-6.256, -1.204, -5.5], [-2.085, -1.204, -5.5], [-4.17, -7.223, -4.666], [-6.256, -3.612, -4.666], [0.0, -7.223, -4.666], [-2.085, -3.612, -4.666], [-2.085, -10.835, -4.666], [0.0, 0.0, -4.666], [-4.17, -7.223, -2.112], [-6.256, -3.612, -2.112], [0.0, -7.223, -2.112], [-2.085, -3.612, -2.112], [-2.085, -10.835, -2.112], [0.0, 0.0, -2.112], [-6.256, -8.427, -1.277], [0.0, -4.816, -1.277], [-2.085, -8.427, -1.277], [-4.17, -4.816, -1.277], [-6.256, -1.204, -1.277], [-2.085, -1.204, -1.277], [-6.256, -8.427, 1.277], [0.0, -4.816, 1.277], [-2.085, -8.427, 1.277], [-4.17, -4.816, 1.277], [-6.256, -1.204, 1.277], [-2.085, -1.204, 1.277], [-4.17, -7.223, 2.112], [-6.256, -3.612, 2.112], [0.0, -7.223, 2.112], [-2.085, -3.612, 2.112], [-2.085, -10.835, 2.112], [0.0, 0.0, 2.112], [-4.17, -7.223, 4.666], [-6.256, -3.612, 4.666], [0.0, -7.223, 4.666], [-2.085, -3.612, 4.666], [-2.085, -10.835, 4.666], [0.0, 0.0, 4.666], [-6.256, -8.427, 5.5], [0.0, -4.816, 5.5], [-2.085, -8.427, 5.5], [-4.17, -4.816, 5.5], [-6.256, -1.204, 5.5], [-2.085, -1.204, 5.5], [-6.059, -1.123, 8.003], [-1.903, -1.194, 8.03], [-4.172, -4.866, 8.053], [-0.054, -4.777, 8.079], [-6.33, -8.436, 8.093], [-2.109, -8.364, 8.114], [-6.261, -3.552, 8.586], [-1.83, -10.766, 8.866], [-4.268, -7.262, 8.939], [-2.154, -3.549, 8.871], [-8.106, 0.022, 8.949], [-0.017, -7.171, 8.987], [-4.065, -9.651, 11.14], [-6.205, -3.462, 11.164], [-0.118, -1.348, 11.162], [0.118, -9.717, 11.156], [-4.102, -1.189, 11.194], [-2.837, -4.095, 11.448], [-0.641, -6.642, 11.528], [-5.303, -6.627, 11.528], [-7.212, -2.304, 12.961], [-5.052, -4.495, 12.978], [-5.126, -0.048, 12.977], [-0.966, -0.087, 12.984], [-5.024, -8.656, 13.044], [-3.075, -2.266, 13.04], [-1.046, -4.589, 13.067], [-0.834, -8.719, 13.07], [1.161, -6.597, 13.22], [-7.206, -0.094, 13.79], [-0.966, -2.306, 13.804], [-7.211, -4.447, 13.828], [-5.125, -2.26, 13.831], [-3.033, -0.082, 13.835], [-2.962, -8.694, 13.867], [1.205, -8.75, 13.877], [-3.046, -4.478, 13.989], [-5.062, -6.567, 14.002], [-0.958, -6.622, 14.032], [-4.003, -7.632, 14.796], [0.093, -3.363, 14.792], [-6.155, -1.168, 14.798], [-6.136, -9.846, 14.822], [-1.975, -1.18, 14.819], [-1.977, -9.836, 14.826], [-2.014, -5.558, 14.863], [-4.062, -3.347, 14.876], [-6.132, -5.492, 14.921], [0.121, -7.674, 14.966], [-6.144, -3.343, 15.613], [-4.066, -9.833, 15.624], [0.111, -1.185, 15.618], [-4.062, -1.175, 15.623], [0.108, -9.845, 15.639], [-1.961, -3.344, 15.669], [-1.985, -7.684, 15.688], [-4.053, -5.517, 15.699], [0.117, -5.494, 15.702], [-6.133, -7.679, 15.71], [-6.144, -1.175, 17.497], [-4.063, -7.685, 17.531], [-6.147, -9.852, 17.514], [-1.972, -1.174, 17.504], [-4.059, -3.335, 17.518], [-6.146, -5.5, 17.538], [0.114, -7.682, 17.536], [-1.977, -9.853, 17.514], [0.123, -3.33, 17.524], [-1.965, -5.507, 17.533], [-4.059, -9.853, 18.265], [-4.055, -5.508, 18.278], [-6.145, -7.679, 18.282], [0.111, -9.85, 18.267], [-4.059, -1.176, 18.26], [-6.139, -3.334, 18.271], [0.117, -5.504, 18.284], [-1.975, -7.682, 18.277], [0.114, -1.174, 18.262], [-1.97, -3.336, 18.268], [-7.185, -0.095, 19.288], [-5.099, -6.591, 19.308], [1.155, -8.765, 19.301], [-3.015, -0.098, 19.292], [-5.1, -2.255, 19.292], [-7.183, -4.417, 19.31], [-0.928, -6.595, 19.308], [-3.016, -8.769, 19.301], [-0.929, -2.255, 19.292], [-3.014, -4.422, 19.301], [-5.101, -0.1, 20.048], [-3.014, -6.598, 20.058], [-5.101, -8.764, 20.052], [-0.929, -0.094, 20.053], [-3.016, -2.261, 20.05], [-5.098, -4.419, 20.058], [1.158, -6.588, 20.06], [-0.933, -8.772, 20.053], [-7.181, -2.252, 20.051], [-0.928, -4.424, 20.06]]}, "structure_relaxed_in_r2scan": {"lattice_angstrom": [[-8.341, 0.0, 0.0], [2.085, -10.835, 0.0], [-2.682, 4.988, 38.517]], "species": ["W", "W", "W", "W", "W", "W", "W", "W", "W", "W", "B", "B", "B", "B", "B", "B", "B", "B", "B", "B", "B", "B", "B", "B", "B", "B", "B", "B", "B", "B", "W", "W", "W", "W", "W", "W", "W", "W", "W", "W", "S", "S", "S", "S", "S", "S", "S", "Cd", "Cd", "Cd", "Cd", "Cd", "S", "S", "S", "S", "S", "S", "Cd", "Cd", "Cd", "Cd", "Cd", "Cd", "S", "S", "S", "S", "S", "S", "Cd", "Cd", "Cd", "Cd", "Cd", "Cd", "S", "S", "S", "S", "S", "S", "Cd", "Cd", "Cd", "Cd", "Cd", "Cd", "S", "S", "S", "S", "S", "S", "Cd", "Cd", "Cd", "Cd", "Cd", "Cd", "S", "S", "S", "S", "S", "S", "Cd", "Cd", "Cd", "Cd", "Cd", "Cd", "S", "S", "S", "S", "S", "S", "Cd", "Cd", "Cd", "Cd", "Cd", "Cd", "S", "S", "S", "S", "S", "S", "S", "S", "W", "W", "W", "W", "W", "W", "W", "W", "W", "B", "B", "B", "B", "B", "B", "B", "B", "B", "B", "B", "B", "B", "B", "B", "B", "B", "B", "B", "B", "W", "W", "W", "W", "W", "W", "W", "W", "W", "W", "W", "W", "W", "W", "W", "W", "W", "W", "W", "W", "B", "B", "B", "B", "B", "B", "B", "B", "B", "B", "B", "B", "B", "B", "B", "B", "B", "B", "B", "B", "W", "W", "W", "W", "W", "W", "W", "W", "W", "W"], "cartesian_positions_angstrom": [[-0.428, -0.802, -16.704], [-6.681, -2.956, -16.707], [-6.685, -7.294, -16.702], [-4.596, -0.784, -16.683], [-2.518, -2.975, -16.679], [-0.446, -5.15, -16.678], [-0.444, -9.478, -16.684], [-4.584, -9.442, -16.675], [-4.578, -5.114, -16.674], [-2.512, -7.292, -16.666], [-6.679, -5.129, -15.902], [1.654, -9.459, -15.902], [-0.429, -2.966, -15.871], [-6.682, -0.792, -15.872], [-2.529, -0.798, -15.868], [-4.582, -2.96, -15.858], [-0.442, -7.303, -15.854], [-4.584, -7.288, -15.85], [-2.512, -9.455, -15.794], [-2.515, -5.133, -15.778], [0.628, -4.021, -14.898], [-5.654, -10.562, -14.895], [-1.472, -1.866, -14.896], [-5.645, -1.892, -14.894], [-5.641, -6.242, -14.886], [0.615, -8.349, -14.888], [-1.507, -10.535, -14.834], [-3.531, -8.384, -14.838], [-1.496, -6.206, -14.836], [-3.521, -4.056, -14.816], [-7.729, -1.875, -14.175], [0.588, -10.508, -14.2], [-5.612, -4.093, -14.194], [0.599, -6.168, -14.178], [-5.629, -8.406, -14.172], [-3.558, -1.873, -14.041], [-3.617, -10.563, -14.01], [-1.414, -4.02, -14.005], [-1.424, -8.349, -14.008], [-3.602, -6.244, -13.989], [-4.882, -1.045, -12.191], [-2.234, -2.678, -12.195], [-4.873, -9.452, -12.139], [-0.177, -5.035, -12.145], [-2.453, -7.292, -12.117], [-0.136, -9.549, -12.101], [-4.938, -5.201, -12.104], [-6.746, -3.048, -11.56], [-0.189, -0.728, -11.561], [1.295, -7.348, -11.533], [-2.665, -4.91, -10.854], [-2.514, -9.623, -10.873], [0.216, -7.213, -9.076], [-6.284, -3.52, -9.03], [-0.094, -0.075, -9.027], [-4.11, -7.209, -8.973], [-2.126, -3.748, -8.682], [-2.15, -10.687, -8.643], [-2.148, -1.235, -8.087], [0.098, -4.852, -8.075], [-6.128, -8.479, -8.071], [-6.35, -1.171, -8.047], [-4.351, -4.884, -8.011], [-1.97, -8.17, -8.007], [-6.256, -8.427, -5.5], [0.0, -4.816, -5.5], [-2.085, -8.427, -5.5], [-4.17, -4.816, -5.5], [-6.256, -1.204, -5.5], [-2.085, -1.204, -5.5], [-4.17, -7.223, -4.666], [-6.256, -3.612, -4.666], [0.0, -7.223, -4.666], [-2.085, -3.612, -4.666], [-2.085, -10.835, -4.666], [0.0, 0.0, -4.666], [-4.17, -7.223, -2.112], [-6.256, -3.612, -2.112], [0.0, -7.223, -2.112], [-2.085, -3.612, -2.112], [-2.085, -10.835, -2.112], [0.0, 0.0, -2.112], [-6.256, -8.427, -1.277], [0.0, -4.816, -1.277], [-2.085, -8.427, -1.277], [-4.17, -4.816, -1.277], [-6.256, -1.204, -1.277], [-2.085, -1.204, -1.277], [-6.256, -8.427, 1.277], [0.0, -4.816, 1.277], [-2.085, -8.427, 1.277], [-4.17, -4.816, 1.277], [-6.256, -1.204, 1.277], [-2.085, -1.204, 1.277], [-4.17, -7.223, 2.112], [-6.256, -3.612, 2.112], [0.0, -7.223, 2.112], [-2.085, -3.612, 2.112], [-2.085, -10.835, 2.112], [0.0, 0.0, 2.112], [-4.17, -7.223, 4.666], [-6.256, -3.612, 4.666], [0.0, -7.223, 4.666], [-2.085, -3.612, 4.666], [-2.085, -10.835, 4.666], [0.0, 0.0, 4.666], [-6.256, -8.427, 5.5], [0.0, -4.816, 5.5], [-2.085, -8.427, 5.5], [-4.17, -4.816, 5.5], [-6.256, -1.204, 5.5], [-2.085, -1.204, 5.5], [-6.046, -1.095, 7.998], [-1.885, -1.178, 8.02], [-4.152, -4.886, 8.053], [-0.003, -4.786, 8.063], [-6.306, -8.431, 8.083], [-2.09, -8.355, 8.098], [-6.196, -3.508, 8.614], [-1.803, -10.741, 8.914], [-4.236, -7.295, 8.994], [-2.106, -3.551, 8.815], [-8.083, 0.04, 9.025], [0.009, -7.185, 8.983], [-4.19, -9.674, 11.052], [-6.553, -3.739, 11.15], [-0.246, -1.447, 11.125], [0.027, -9.708, 11.086], [-4.248, -1.296, 11.117], [-2.881, -4.106, 11.382], [-0.744, -6.676, 11.523], [-5.325, -6.7, 11.589], [-7.31, -2.348, 12.927], [-5.248, -4.528, 12.991], [-5.238, -0.107, 12.911], [-1.089, -0.126, 12.922], [-5.097, -8.704, 13.016], [-3.172, -2.3, 12.983], [-1.144, -4.655, 12.98], [-0.926, -8.764, 13.041], [1.07, -6.635, 13.216], [-7.304, -0.149, 13.75], [-1.061, -2.335, 13.777], [-7.311, -4.488, 13.846], [-5.227, -2.302, 13.779], [-3.133, -0.126, 13.785], [-3.057, -8.78, 13.824], [1.113, -8.8, 13.834], [-3.135, -4.492, 13.937], [-5.167, -6.621, 13.98], [-1.035, -6.659, 13.993], [-4.091, -7.687, 14.75], [-0.005, -3.398, 14.734], [-6.254, -1.22, 14.736], [-6.233, -9.901, 14.753], [-2.074, -1.224, 14.757], [-2.073, -9.887, 14.771], [-2.112, -5.6, 14.78], [-4.156, -3.386, 14.804], [-6.221, -5.552, 14.927], [0.025, -7.724, 14.925], [-6.232, -3.379, 15.586], [-4.167, -9.902, 15.587], [0.011, -1.224, 15.602], [-4.159, -1.221, 15.582], [0.012, -9.899, 15.601], [-2.051, -3.366, 15.636], [-2.091, -7.736, 15.638], [-4.126, -5.556, 15.659], [0.022, -5.543, 15.678], [-6.228, -7.736, 15.676], [-6.242, -1.229, 17.457], [-4.155, -7.731, 17.464], [-6.244, -9.91, 17.476], [-2.064, -1.223, 17.467], [-4.161, -3.382, 17.467], [-6.245, -5.55, 17.482], [0.024, -7.738, 17.478], [-2.062, -9.9, 17.458], [0.025, -3.383, 17.488], [-2.064, -5.556, 17.476], [-4.153, -9.902, 18.208], [-4.152, -5.557, 18.214], [-6.239, -7.731, 18.224], [0.018, -9.9, 18.229], [-4.154, -1.226, 18.213], [-6.236, -3.384, 18.227], [0.023, -5.554, 18.229], [-2.071, -7.728, 18.216], [0.02, -1.225, 18.232], [-2.068, -3.386, 18.219], [-7.277, -0.139, 19.262], [-5.192, -6.641, 19.255], [1.062, -8.813, 19.264], [-3.109, -0.148, 19.258], [-5.199, -2.301, 19.258], [-7.284, -4.464, 19.275], [-1.022, -6.645, 19.257], [-3.109, -8.816, 19.248], [-1.029, -2.306, 19.265], [-3.114, -4.477, 19.259], [-5.19, -0.134, 20.005], [-3.11, -6.652, 20.007], [-5.187, -8.803, 20.008], [-1.025, -0.145, 20.027], [-3.115, -2.319, 20.01], [-5.198, -4.477, 20.011], [1.063, -6.635, 20.01], [-1.027, -8.813, 20.004], [-7.279, -2.296, 20.023], [-1.028, -4.477, 20.021]]}}], "notes_on_the_results": {"notes": ["in cells 1 and 2 the two interfaces together are rich in the semiconductor's anions, as the search could choose among a face's endings and add atoms; a real contact with fewer to draw on could have another barrier", "the search could add or remove atoms at the chemical potentials given, as if from a reservoir, and the interface energy includes what that gained; had the two crystals been their only source, with pure elements left over, the same cells would give 2.31 J/m², or less if those elements reacted in turn", "the calculated gap is 0.2 to 0.4 eV narrower than the measured one"]}, "run_times": ["structure search with the learned potential PET-MAD, 2 runs (211 to 236 atoms): 1,184 to 1,732 s each on 16 vCPUs (AMD EPYC, Intel Xeon).", "r²SCAN relaxation in our DFT code, 2 runs (211 to 236 atoms): 1,115 to 2,022 s each on 16 vCPUs (Intel Xeon).", "r²SCAN single point in our DFT code (236 atoms): 723 s on 60 vCPUs (Intel Xeon).", "r²SCAN single point in our DFT code (211 atoms): 263 s on 60 vCPUs (AMD EPYC)."]}